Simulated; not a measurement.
{"formula": "Ge2TeSe", "space_group": "Pmc2_1", "property": "spontaneous polarisation and its reversal", "method": {"name": "r²SCAN+rVV10, with a search for a non-polar structure from which the Berry phase could be followed, at 0 K", "program": "The DFT code, with our own scripts for that search", "known_error": "In our tests on eight crystals a second program repeated the reference's energy within about 4 meV per atom, but those references all had sound paths to their crystals, and lay less than 200 meV per atom above them."}, "notes": ["The reference was relaxed with its symmetry held, and is given with its own axes, origin and order of sites.", "The values leave out spin–orbit coupling."], "caution": "Some of these results are doubtful; see the notes after them.", "structure": {"cell": {"a": 4.072, "b": 4.213, "c": 11.829}, "sites": [["Ge", "2a", 0, 0.0604, 0], ["Ge", "2b", 0.5, 0.4622, 0.2355], ["Te", "2a", 0, 0.0589, 0.7636], ["Se", "2b", 0.5, 0.4644, 0.0196]], "relaxed_in": "r²SCAN+rVV10", "starting_structure": "a calculated one from the Alexandria database"}, "values": {"spontaneous_polarisation_μC_per_cm2": null, "switching_barrier_upper_bound_meV_per_atom": null, "polar_well_depth_upper_bound_meV_per_atom": 21.5, "ideal_switching_field_upper_bound_MV_per_cm": null, "reference_energy_above_the_crystal_meV_per_atom": 21.5, "reference_structure": {"space_group": "Pmma", "cell": {"a": 11.59, "b": 4.06, "c": 4.181}, "sites": [["Ge", "2a", 0, 0, 0], ["Ge", "2f", 0.25, 0.5, 0.4271], ["Te", "2d", 0, 0.5, 0.5], ["Se", "2e", 0.25, 0, 0.017]]}}, "ground_state": {"method": "r²SCAN+rVV10", "program": "dft", "energy_above_hull_meV_per_atom": 66, "magnetic_order": "none"}, "notes_on_the_results": {"notes": ["No polarisation or barrier is given. The reference is a non-polar structure halfway to the reversed crystal, but it has no gap, or one under 0.15 eV, in r²SCAN+rVV10 (whose gaps are usually too narrow). Each atom is taken straight to a nearby place of its kind in the reversed copy, so routes on which a group turns far, and most on which layers slide, aren't tried.", "Another reference, in space group Cmcm, lies 23.5 meV per atom above the crystal. It gives no polarisation, since it has no gap, or one under 0.15 eV, in r²SCAN+rVV10 (whose gaps are usually too narrow).", "Another reference, in space group P4/mmm, lies 33.3 meV per atom above the crystal. It gives no polarisation, since it has no gap, or one under 0.15 eV, in r²SCAN+rVV10 (whose gaps are usually too narrow).", "The search went on to far references, which take a large shear, or a shift of over 1.2 Å for some atom or 0.56 Å as a root mean square, but any that DFT was given couldn't be relaxed, or changed too far as it relaxed.", "The remaining notes are on the crystal's structure and ground state.", "In r²SCAN+rVV10, a gap as narrow as this crystal's is often half the real one, or less."]}, "run_times": {"this_property": ["r²SCAN+rVV10 relaxation, 13 runs (8 atoms): from 8 s (196 k-points, 6 steps) to 28 s (100 k-points, 17 steps) on 16 vCPUs (AMD EPYC), summing to 2.8 min.", "r²SCAN+rVV10 relaxation (8 atoms, 100 k-points, 2 steps): 9 s on 4 vCPUs (AMD EPYC).", "r²SCAN+rVV10 single point, 3 runs: from 5 s (4 atoms, 392 k-points) to 17 s (8 atoms, 196 k-points) on 4 vCPUs (AMD EPYC), summing to 31 s.", "r²SCAN+rVV10 single point with band energies, 5 runs: from 7 s (4 atoms, 216 k-points, bands at 657 k-points) to 30 s (8 atoms, 128 k-points, bands at 636 k-points) on 16 vCPUs, summing to 78 s.", "r²SCAN+rVV10 single point with band energies, 7 runs: from 6 s (4 atoms, 216 k-points, bands at 17 k-points) to 17 s (8 atoms, 120 k-points, bands at 7 k-points) on 4 vCPUs (AMD EPYC), summing to 66 s.", "The learned potential PET-OMat, screening of polarisation-switching paths (8 atoms, 2 paths): 13 s on 4 vCPUs (AMD EPYC).", "Together these used 74 vCPU-minutes."]}}